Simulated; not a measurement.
{"formula": "AuSb2S2", "space_group": "P2_1/m", "property": "Seebeck coefficient against doping and temperature", "of": {"carriers": "holes"}, "method": {"name": "Boltzmann equation at a constant relaxation time, on HSE06's bands with spin–orbit coupling, as our own script fitted them to its levels and r²SCAN's", "program": "The DFT code and BoltzTraP2 26.3.1", "known_error": "In our tests on five undoped semimetals at 300 K, it had the wrong sign in two, and missed the measured coefficients by 8 to 79 μV/K, while it gave another, Fe₂VAl, a false gap of about 1 eV. In later tests with the DFT code on ScAs and WSi₂, whose bands overlap by over 1 eV, it had the right signs, and missed their small coefficients by up to 7 μV/K. Our only test on a doped crystal whose bands overlap by over 0.1 eV in r²SCAN was Cu₃SbSe₄, which is really a semiconductor, and there it missed measured coefficients by up to 370 μV/K. Our checks add no k-points between the lines that a note describes, so a value can occasionally be off by several times what they show, above all where many bands cross near an edge, as in a supercell."}, "notes": ["Each mass is that of one parabolic band with as many holes and the same conductivity or Seebeck coefficient. Those are of the holes alone, and count the undoped crystal's own among them.", "While one sign of carrier conducts, the coefficient depends on how the relaxation time changes with energy, and not on its length. The second set of values has scattering in proportion to the density of states, which in doped crystals missed measurements by more, nearly always falling short, and sometimes had the wrong sign. Among undoped semimetals it had the measured sign in CoSi, NbP, NbAs, TaAs and ScAs, but on r²SCAN's bands not in Fe₂VAl.", "Doping only moves the Fermi level in the static crystal's bands, which is crude at 10²¹ per cm³. Phonon drag and polarons are left out, and whether the crystal can be so doped or so heated isn't calculated."], "caution": "Some of these results are doubtful; see the notes after them.", "structure": {"cell": {"a": 5.853, "b": 3.929, "c": 11.334, "beta": 88.09}, "sites": [["Au", "2e", 0.0506, 0.25, 0.0742], ["Sb", "2e", 0.6516, 0.25, 0.3732], ["Sb", "2e", 0.892, 0.25, 0.7755], ["S", "2e", 0.2615, 0.25, 0.4603], ["S", "2e", 0.472, 0.25, 0.7822]], "relaxed_in": "r²SCAN+rVV10", "starting_structure": "a calculated one from the Alexandria database"}, "values": {"net_doping_per_cm3": [1e+18, 1e+19, 1e+20, 1e+21], "seebeck_coefficient_microvolt_per_K": {"300 K": [2, 2, 2, 2], "600 K": [4, 4, 4, 5], "900 K": [5, 5, 5, 8]}, "seebeck_coefficient_with_scattering_by_density_of_states_microvolt_per_K": {"300 K": [10, 10, 8, -3], "600 K": [10, 10, 9, -5], "900 K": [7, 7, 6, -5]}, "seebeck_coefficient_by_axis_microvolt_per_K": {"best conducting": {"300 K": [-1, -1, -1, 0], "600 K": [-2, -2, -2, 1], "900 K": [-2, -2, -2, 2]}, "second": {"300 K": [18, 17, 15, 8], "600 K": [31, 31, 29, 17], "900 K": [41, 41, 40, 28]}, "third": {"300 K": [-2, -2, 0, 10], "600 K": [-1, -1, 1, 17], "900 K": [1, 1, 3, 21]}}, "conductivity_over_relaxation_time_1e18_per_ohm_m_s": {"300 K": [130, 130, 130, 140], "600 K": [130, 130, 130, 140], "900 K": [130, 130, 130, 140]}, "conductivity_over_relaxation_time_by_axis_1e18_per_ohm_m_s": {"best conducting": {"300 K": [330, 330, 330, 320], "600 K": [330, 330, 330, 320], "900 K": [330, 330, 330, 330]}, "second": {"300 K": [67, 68, 70, 88], "600 K": [66, 66, 69, 88], "900 K": [66, 66, 68, 88]}, "third": {"300 K": [7.2, 7.2, 7.2, 8.2], "600 K": [7.4, 7.4, 7.4, 8.3], "900 K": [7.7, 7.7, 7.7, 8.5]}}, "undoped_seebeck_coefficient_microvolt_per_K": {"300 K": 2, "600 K": 4, "900 K": 5}, "undoped_seebeck_coefficient_with_scattering_by_density_of_states_microvolt_per_K": {"300 K": 10, "600 K": 10, "900 K": 7}, "undoped_seebeck_coefficient_by_axis_microvolt_per_K": {"best conducting": {"300 K": -1, "600 K": -2, "900 K": -2}, "second": {"300 K": 18, "600 K": 31, "900 K": 41}, "third": {"300 K": -2, "600 K": -1, "900 K": 1}}, "undoped_conductivity_over_relaxation_time_1e18_per_ohm_m_s": {"300 K": 130, "600 K": 130, "900 K": 130}, "undoped_conductivity_over_relaxation_time_by_axis_1e18_per_ohm_m_s": {"best conducting": {"300 K": 330, "600 K": 330, "900 K": 330}, "second": {"300 K": 67, "600 K": 66, "900 K": 66}, "third": {"300 K": 7.2, "600 K": 7.4, "900 K": 7.7}}, "undoped_carriers_of_each_sign_per_cm3": {"300 K": 3.5e+21, "600 K": 3.4e+21, "900 K": 3.4e+21}, "fermi_level_below_the_valence_band_top_eV": {"300 K": [1.12, 1.12, 1.14, 1.31], "600 K": [1.12, 1.12, 1.14, 1.31], "900 K": [1.12, 1.12, 1.14, 1.3]}, "conductivity_mass_in_electron_masses": {"300 K": [1.6, 1.6, 1.6, 1.7], "600 K": [1.6, 1.6, 1.6, 1.6], "900 K": [1.6, 1.6, 1.6, 1.6]}, "seebeck_mass_in_electron_masses": {"300 K": [0.42, 0.42, 0.4, 0.62], "600 K": [0.37, 0.37, 0.39, 0.63], "900 K": [0.36, 0.36, 0.38, 0.64]}, "highest_power_factor_over_relaxation_time_1e10_W_per_m_K2_s": {"300 K": null, "600 K": 0.29, "900 K": 0.8}, "doping_at_that_power_factor_per_cm3": {"300 K": null, "600 K": 1e+21, "900 K": 1e+21}, "seebeck_coefficient_at_that_power_factor_microvolt_per_K": {"300 K": null, "600 K": 5, "900 K": 8}, "overlap_of_these_bands_eV": 2.65}, "ground_state": {"method": "r²SCAN+rVV10", "program": "dft", "energy_above_hull_meV_per_atom": 112, "magnetic_order": "none"}, "notes_on_the_results": {"notes": ["The bands are r²SCAN's, corrected by a fit to HSE06's own levels at 38 k-points. Near the edges the fit misses a point that is left out of it by about 7 meV, on average.", "The bands have an overlap of 2.65 eV, against an overlap of 2.30 eV in r²SCAN with spin–orbit coupling. A narrow gap or an overlap can change much with the method, and these results with it. HSE06 was made self-consistent on a thin k-mesh, which can widen a narrow gap by about 0.05 eV.", "Within 0.3 eV of their top, the valence bands have maxima at the zone-boundary point k = (0, 0, 0.5) (one valley). Here k is in the reciprocal axes of the conventional cell. Valleys with a barrier of under 15 meV between them count as one. Where two bands cross, the interpolation can make the crossing look like a valley.", "The sums count the calculated bands' states within 1.2 eV of the band edges, with BoltzTraP2's limit on the Fermi function's argument (fd._FD_XMAX) set to 60. For the second set, our script finds the mean squared velocity at each energy in bins of 0.005 meV, on up to eight randomly shifted k-meshes.", "BoltzTraP2 interpolated the bands from 3,685 k-points that symmetry leaves distinct, and misses further points in and around the overlap by about 5 meV. The crystal's lattice planes lie up to 11.3 Å apart, so each k-point near a band edge was put on a line of 16 across the zone, at right angles to those planes. As a check, the sums were repeated with lines of half as many, and with a Fourier series that is smoother from one line to the next, and on a coarser mesh of the interpolated bands, each time with other random shifts. That changes the given tables of Seebeck coefficients and conductivities by 2% or less, with a coefficient's size taken as at least 86 μV/K and at most 500. Any that it changes by over 5%, or doesn't give, is null, as is an axis's coefficient wherever its conductivity is. So is any mass or power factor that rests on one, or itself changes by over 10%, or whose best doping isn't settled.", "If the real crystal has a gap, even HSE06 may leave it too narrow or closed, since the structure was relaxed without one, which can move the bonds that set it.", "The undoped crystal's own electrons and holes change the coefficient by 10 μV/K or more up to 10²¹ per cm³ at 300 K, up to 10²¹ at 600 K and up to 10²¹ at 900 K, and the second set's often at heavier doping and lower temperature too. Those values hang on the overlap, and on giving electrons and holes the same relaxation time.", "The undoped values hang on the overlap, and the coefficient above all on the assumption that electrons and holes have the same relaxation time.", "The values without an axis are for grains of all orientations side by side. In so low a symmetry the axes are the conductivity's principal ones, which are found anew at each doping and temperature. It can conduct under 5% as well along the third as it does at best, so the coefficient there is of little use, and a few carriers of the other sign can set it.", "The highest power factor is sought among the dopings of 10¹⁷ to 10²¹ per cm³ that give the coefficient the carriers' own sign, and leave the Fermi level within 0.5 eV of the overlap. At 600 and 900 K it is still rising at one of those limits. At 600 and 900 K its coefficient is under 100 μV/K in size, so the carriers' own conduction of heat would leave a poor thermoelectric."]}, "run_times": {"this_property": ["r²SCAN single point (10 atoms, 32 k-points): 10 s on 4 vCPUs (AMD EPYC).", "r²SCAN single point (10 atoms, 324 k-points): 11 s on 16 vCPUs (AMD EPYC).", "r²SCAN single point with band energies (10 atoms, 180 k-points, bands at 222 k-points): 18 s on 16 vCPUs (AMD EPYC).", "r²SCAN+SOC single point with band energies, 14 runs (10 atoms, 210 k-points): from 24 s (bands at 8 k-points) to 94 s (bands at 50 k-points) on 16 vCPUs (Intel Xeon), summing to 14 min.", "Gaussian-process model of a hybrid's correction to the bands, 3 runs: 1 s each on 4 vCPUs (AMD EPYC), summing to 3 s.", "HSE06+SOC single point with band energies, 2 runs (10 atoms, 18 k-points, light settings): 2.1 min (bands at 12 k-points) and 3.0 min (bands at 18 k-points) on 16 vCPUs (Intel Xeon).", "r²SCAN+SOC single point with band energies, 25 runs (10 atoms, 210 k-points): from 40 s to 9.4 min (both of those: bands at 114 k-points) on 16 vCPUs (Intel Xeon), summing to 49 min.", "BoltzTraP2, band interpolation and Boltzmann transport, 4 runs (10 atoms, 15 bands): from 1.8 min to 3.9 min (both of those: 3,685 irreducible k-points) on 16 vCPUs, summing to 12 min.", "BoltzTraP2, band interpolation and search for valleys (10 atoms, 15 bands, 838 irreducible k-points): 24 s on 4 vCPUs (Intel Xeon).", "Together these used 21 vCPU-hours."]}}